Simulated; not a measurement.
{"formula": "MgCu8", "space_group": "I4/mmm", "property": "plasma frequency and Fermi velocity", "method": {"name": "r²SCAN", "program": "The DFT code and BoltzTraP2 26.3.1", "known_error": "In our tests on 28 metals, its plasma frequencies missed the measured ones by 13% in the median and were mostly too high, most of all in the magnets Fe and FeSn, at 1.7 and 2.6 times the measured."}, "notes": ["BoltzTraP2 interpolated the bands from 8352 irreducible k-points. The sums over the Fermi surface are at 300 K, without spin–orbit coupling. The plasma frequency is Drude's, unscreened. All electrons are taken to have one mean free path λ, which isn't calculated. Correlations that make electrons heavier are left out."], "values": {"plasma_frequency_eV": 7.82, "rms_fermi_velocity_1e5_m_per_s": 9.88, "resistivity_times_mean_free_path_1e-16_ohm_m2": 8.24, "lowest_plasma_frequency_eV": 7.59, "highest_plasma_frequency_eV": 8.28, "resistivity_times_mean_free_path_along_best_axis_1e-16_ohm_m2": 7.54, "resistivity_times_mean_free_path_along_worst_axis_1e-16_ohm_m2": 8.63}, "structure": {"cell": {"a": 7.71, "c": 3.656}, "sites": [["Mg", "2a", 0, 0, 0], ["Cu", "8h", 0.3279, 0.3279, 0], ["Cu", "8i", 0.3381, 0, 0]], "relaxed_in": "r²SCAN", "starting_structure": "a calculated one from the Alexandria database"}, "ground_state": {"method": "r²SCAN", "program": "dft", "energy_above_hull_meV_per_atom": 34, "magnetic_order": "none"}, "notes_on_the_results": {"notes": ["The plasma frequency is 7.59 eV in the ab plane and 8.28 along c, with a root mean square of 7.82. On their own k-mesh, these sums have 0.29 states per eV and atom at the Fermi level.", "The resistivity times λ is 8.63 × 10⁻¹⁶ Ω m² in the ab plane and 7.54 along c, with a harmonic mean of 8.24."]}, "run_times": {"this_property": ["r²SCAN single point with band energies (9 atoms, 375 k-points, bands at 78 k-points): 8 s on 4 vCPUs (AMD EPYC).", "r²SCAN single point with band energies, 23 runs (9 atoms, 375 k-points): from 8 s (bands at 585 k-points) to 19 s (bands at 835 k-points) on 16 vCPUs (AMD EPYC), summing to 5.2 min.", "BoltzTraP2, band interpolation and Boltzmann transport, 5 runs (9 atoms, 7 bands): from 12 s (457 irreducible k-points) to 99 s (3,091 irreducible k-points) on 4 vCPUs, summing to 2.7 min.", "BoltzTraP2, band interpolation and Boltzmann transport (9 atoms, 7 bands, 8,352 irreducible k-points): 5.6 min on 32 vCPUs (Intel Xeon).", "Together these used 4.6 vCPU-hours."]}}